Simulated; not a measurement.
{"formula": "Sr2Pd2Si", "space_group": "Fdd2", "property": "band gap", "method": {"name": "HSE06, without phonons or spin–orbit coupling", "program": "dft", "known_error": "In our tests HSE06 closed several narrow gaps, of up to 0.3 eV, and an optical one of 0.75 eV. A zero can also be false where the real crystal has a lower symmetry."}, "caution": "The crystal's structure or ground state is in some doubt; see the notes after the results.", "values": {"band_gap_eV": 0.0}, "structure": {"cell": {"a": 10.34, "b": 15.362, "c": 5.918}, "sites": [["Sr", "16b", 0.083, 0.202, 0], ["Pd", "16b", 0.0939, 0.1284, 0.4942], ["Si", "8a", 0, 0, 0.2861]], "relaxed_in": "r²SCAN", "starting_structure": "a guess, made by putting other elements into another crystal's structure, and relaxing or resizing it with learned potentials"}, "ground_state": {"method": "r²SCAN", "program": "dft", "energy_above_hull_meV_per_atom": 0, "band_gap_eV": 0.0, "magnetic_order": "none"}, "notes_on_the_results": {"notes": ["The valence and conduction bands overlap, by at least 0.18 eV.", "The remaining notes are on the crystal's structure and ground state.", "Learned potentials relaxed some other structures of this formula and put them higher, and DFT didn't calculate them, so one may still be lower."]}, "run_times": {"this_property": ["HSE06 single point with band energies (10 atoms, 75 k-points, bands at 8 k-points): 3.4 min on 16 vCPUs (AMD EPYC)."]}}